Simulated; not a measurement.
{"formula": "Sr4AgZn", "space_group": "P4/mmm", "property": "orbital make-up of the electronic states", "method": {"name": "r²SCAN, with Löwdin's projections of the states", "program": "our DFT code", "known_error": "In our tests on 61 crystals, our DFT code and VASP agreed within 0.05 eV on a centre and 1 point on a share nine times in ten, but another choice of orbitals often changes a share by 10 to 60% of itself, and typically moves a centre by 0.1 eV, or by 0.3 for an early metal's d and 0.7 for a metal's p."}, "notes": ["Our DFT code projects the states on free atoms' orbitals, made orthogonal by Löwdin's method, and our own script averages over energy, so counts and shares are approximate.", "A shell's centre is the mean energy of the middle 80% of its filled states, over all its element's atoms, and its marks are the means around their 10% and 90% points. Its count includes its share of the bonds, so a formally empty shell has one too.", "In our tests against measurement (in arXiv:1505.05245 and arXiv:2007.11150), r²SCAN put the d states of Zn and Cd 1.6 to 3.2 eV too high.", "Energies are from the Fermi level, and states are counted down to −12 eV, or −17 for Zn 3d. A shell may have gaps between its marks, so its centre is a mean and needn't be a level. Weight in a distant band can pull a mark far out, and the centre too.", "Densities of states are of both spins, and are converged to about 5%, except beside narrow peaks and in dips. Those at the Fermi level are averaged over about 0.1 eV, so beside a steep edge they take in its tail.", "The rest of the states lies in shells that aren't named, such as most elements' outer s, or in no orbital, as between the atoms. Most metals' empty p shells aren't projected on, so their neighbours' counts and shares take in part of that weight.", "The empty d shell of Sr is projected on for the shares, and not for the counts.", "The d shell of Sr is wide enough to take in part of the neighbours' states, so its weight at the Fermi level can be too high."], "values": {"filled_shells": {"Ag 4d": {"electrons_per_atom": 9.9, "centre_eV": -4.84, "lower_mark_eV": -5.0, "upper_mark_eV": -4.7}, "Zn 3d": {"electrons_per_atom": 10.0, "centre_eV": -7.17, "lower_mark_eV": -7.2, "upper_mark_eV": -7.1}}, "states_at_the_fermi_level_per_eV_per_atom": 0.93, "mean_states_per_eV_per_atom_in_ranges_from_the_fermi_level": {"−1.5 to 0 eV": 0.63, "−0.3 to 0 eV": 0.9, "0 to 0.3 eV": 0.92, "0 to 1.5 eV": 0.88}, "shares_at_the_fermi_level_percent": {"Sr 4d": 72, "Ag 4d": 1, "the rest": 27}, "states_at_the_fermi_level_per_eV_per_atom_of_its_element": {"Sr 4d": 1.0, "Ag 4d": 0.035, "Zn 3d": 0.007}}, "structure": {"cell": {"a": 3.964, "c": 14.365}, "sites": [["Sr", "2g", 0, 0, 0.3701], ["Sr", "2h", 0.5, 0.5, 0.1318], ["Ag", "1a", 0, 0, 0], ["Zn", "1d", 0.5, 0.5, 0.5]], "relaxed_in": "r²SCAN", "starting_structure": "a calculated one from the Alexandria database"}, "ground_state": {"method": "r²SCAN", "program": "our DFT code", "energy_above_hull_meV_per_atom": 25, "magnetic_order": "none"}, "notes_on_the_results": {"notes": ["Within 1.5 eV of the Fermi level the density of states, per eV and atom and averaged over about 0.1 eV, is highest (1.43) at the upper end of that range. Within 1.5 eV of the Fermi level it is lowest (0.42) at −0.90 eV."]}, "run_times": {"this_property": ["Our DFT code, r²SCAN single point with density of states, 4 runs (6 atoms, 1,445-point k-mesh for the density of states, spin-polarised): from 54 s (784 k-points) to 67 s (243 k-points) on 16 vCPUs (AMD EPYC), summing to 4.0 min.", "Of these, the runs added for the analysis of the shells (methods run: r²SCAN) used 32 vCPU-minutes.", "Of these, the runs added for the analysis of the Fermi level (methods run: r²SCAN) used 32 vCPU-minutes.", "A calculation may also rest on runs that weren't added for it."]}}